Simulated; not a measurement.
{"formula": "SnTcF6", "space_group": "R-3", "property": "relaxed structure and formation energy", "method": {"name": "r²SCAN", "program": "dft", "known_error": "On oxides and halides in our tests, it missed measured formation enthalpies by 0.07 eV per atom and volumes by 1% on average. Its competing phases and elements may have used any of our builds. Put on one zero, their energies agreed within 0.13 meV per atom in nine of ten, but about one magnetic run in fifty ended in another state."}, "notes": ["The values with spin–orbit coupling rest on a further run, with no atom moved and the spins started along c. All the others leave it out.", "The hull is built from a list of measured and predicted phases of these elements, in the same method. Most of those were relaxed by a learned potential and then loosely by DFT, which in a few left the potential's cell as it was.", "In our tests the cohesive energies of 22 transition metals missed by 0.4 eV per atom on average, and a compound carries its elements' errors in proportion.", "The density takes Tc's mass number as 98.", "Our list of phases has no other structure of this formula, so none was compared.", "Technetium has no stable isotope, so this crystal is radioactive.", "Its gap is called direct or indirect in the zone of the magnetic cell, which is twice as large as the crystal's primitive cell and folds its bands.", "r²SCAN can choose the wrong magnetic order, or give one to a crystal that really has none."], "caution": "Some of these results are doubtful; see the notes after them.", "structure": {"cell": {"a": 5.382, "c": 15.474}, "sites": [["Sn", "3a", 0, 0, 0], ["Tc", "3b", 0, 0, 0.5], ["F", "18f", 0.0002, 0.2928, 0.4262]], "relaxed_in": "r²SCAN", "before_relaxation": {"source": "a guess, made by putting other elements into another crystal's structure, and relaxing or resizing it with learned potentials", "space_group": "R-3", "cell": {"a": 5.429, "c": 14.484}, "sites": [["Sn", "3a", 0, 0, 0], ["Tc", "3b", 0, 0, 0.5], ["F", "18f", 0.01, 0.2975, 0.4221]]}}, "values": {"formation_energy_eV_per_atom": -2.418, "energy_above_hull_meV_per_atom": 1, "cohesive_energy_eV_per_atom": 4.27, "band_gap_eV": 2.47, "gap_is_direct": false, "least_direct_gap_eV": 2.48, "density_g_per_cm3": 4.24, "volume_Å3_per_atom": 16.17, "magnetic_order": "antiferromagnetic", "kind_of_order_is_decided_in_this_method": true, "net_moment_μB_per_formula_unit": 0.0, "formation_energy_with_spin_orbit_eV_per_atom": -2.412, "band_gap_with_spin_orbit_eV": 2.42, "dimensions_of_bonding": 3, "is_polar": false, "nearest_neighbours_Å": {"Tc–F": 1.95, "Sn–F": 2.39}, "neighbours": {"Sn": "6 F at 2.39 Å [SnF₆ octahedron]", "Tc": "6 F at 1.95 Å [TcF₆ octahedron]", "F": "1 Tc at 1.95 Å and 1 Sn at 2.39 Å (Tc–F–Sn 137°)"}, "lowest_mixture_of_other_formulas": [{"formula": "Sn3F8", "space_group": "P2_1/c", "share_of_atoms": 0.344, "formation_energy_eV_per_atom": -2.574, "structure_is_from": "the Materials Project"}, {"formula": "SnTc2F8", "space_group": "C2/m", "share_of_atoms": 0.344, "formation_energy_eV_per_atom": -2.302, "structure_is_by_analogy": true}, {"formula": "TcF4", "space_group": "Fdd2", "share_of_atoms": 0.312, "formation_energy_eV_per_atom": -2.376, "structure_is_from": "our own calculations"}], "energy_above_that_mixture_meV_per_atom": 1}, "notes_on_the_results": {"notes": ["DFT reaches this structure both by itself and after a learned potential has taken the relaxation's first steps. No distortion of lower symmetry was looked for, except any that an order of spins or orbitals brings, so the crystal may be unstable against one.", "Through its 6 F, Sn shares corners with 6 Tc. Through its 6 F, Tc shares corners with 6 Sn.", "The formation energy is relative to grey Sn, hcp Tc and F₂ molecules.", "Without a U, the gap in r²SCAN of a compound with moments on an open d shell can be several times too narrow."]}, "run_times": {"relaxation_and_ground_state": ["The learned potential PET-MAD, first guess at the structure, which DFT may not use (8 atoms): 11 s on 4 vCPUs (AMD EPYC).", "r²SCAN single point, 10 runs: from 6 s (8 atoms, 98 k-points, spin-polarised) to 23 s (8 atoms, 392 k-points, spin-polarised) on 4 vCPUs (Intel Xeon), summing to 1.9 min.", "r²SCAN single point, 3 runs (16 atoms, spin-polarised): from 7 s (54 k-points, light settings) to 14 s (64 k-points, light settings) on 16 vCPUs, summing to 30 s.", "r²SCAN relaxation, 3 runs (8 atoms, spin-polarised): from 7 s (4×4×4 k-mesh, 2 steps) to 19 s (98 k-points, 8 steps) on 4 vCPUs (Intel Xeon), summing to 41 s.", "r²SCAN single point with band energies, 2 runs (16 atoms, 196 k-points, spin-polarised): 13 s (bands at 14 k-points) and 15 s (bands at 48 k-points) on 16 vCPUs (Intel Xeon).", "r²SCAN single point with band energies (16 atoms, 32 k-points, bands at 10 k-points, spin-polarised): 18 s on 4 vCPUs (Intel Xeon).", "r²SCAN+SOC single point with band energies (16 atoms, 32 k-points, bands at 10 k-points): 13 s on 16 vCPUs (AMD EPYC).", "Together these used 31 vCPU-minutes."]}}